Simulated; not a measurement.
{"material": "Pt₈Al₂₁", "family": "compounds of solder joints and wire bonds", "design": {"compound": "Pt8Al21", "pad": "Pt", "solder": "Al"}, "formula": "Pt8Al21", "started_from": "a structure of the plain compound from a list of calculated crystals, which a learned potential may have relaxed", "space_group_of_that_start": "I4_1/a", "method": "r²SCAN, at 0 K, with the cell and atoms relaxed and without spin–orbit coupling. Most runs of bands are", "check_against_measurements": {"summary": "For plain compounds the change of volume passed its check against diffraction, where differences between two missed by 1.6 percentage points (root mean square, 106 crystals), or 2.1 for those of Fe and Co (19). Differences in the heat missed calorimetry's by 11 kJ for each mole of atoms on 44 crystals, and by 9 on 8 of Fe and Co. Young's modulus was compared with measurements on 15, one of them calculated in another structure, while Fe₃Al, tried later, gave no value. The energy above rivals is unchecked.", "properties": {"change of volume": {"bar": "met", "least_change_taken_as_resolved": "2.2 percentage points"}, "heat of reaction": {"bar": "missed, with an error in a change of 11 kJ for each mole of atoms, against a bar of 8 and 27 for predicting no change", "least_change_taken_as_resolved": "11.1 kJ/mol of atoms"}, "Young's modulus": {"bar": "missed, with an error in a ratio of a factor of 1.33, against a bar of 1.22 and 1.58 for predicting no change", "least_change_taken_as_resolved": "34%"}}}, "warnings": "The compound is in the lowest of the ordered structures that were tried, which isn't always the one that is known, and it may form only when hot or under pressure. Most measured compounds of Cu, Ni, Fe and Co give out more heat than is calculated, so a positive heat needn't mean that one doesn't form. The rivals are the elements and a list of binary compounds, calculated in the same way, with no solid solutions or ternary compounds. Phonons aren't tested.", "volume_change_on_forming_from_the_solid_elements_percent": -1.7, "heat_of_formation_kJ_per_mole_of_atoms": -78.1, "energy_above_its_rivals_kJ_per_mole_of_atoms": -0.98, "rivals_lowest_mixture_by_shares_of_the_atoms": {"Al": 0.172, "PtAl2": 0.828}, "largest_move_of_an_atom_on_relaxing_angstrom": 0.07, "largest_strain_of_the_cells_shape_percent": 0.1, "passes_the_test_of_stability": true, "test_of_stability": "On relaxing, no atom moves by over 0.6 Å and the cell's shape strains by at most 12%. The crystal also lies at most 5 kJ for each mole of atoms above its rivals, or, if the compound without additives already lies above its own rivals, at most 5 kJ more than that.", "volume_cubic_angstrom_per_atom": 15.474, "density_g_per_cm3": 7.872, "structure_before_relaxing": {"cell_angstrom": [[-6.5268, 6.5268, 5.3738], [6.5268, -6.5268, 5.3738], [6.5268, 6.5268, -5.3738]], "symbols": ["Al", "Al", "Al", "Al", "Al", "Al", "Al", "Al", "Al", "Al", "Al", "Al", "Al", "Al", "Al", "Al", "Al", "Al", "Al", "Al", "Al", "Al", "Al", "Al", "Al", "Al", "Al", "Al", "Al", "Al", "Al", "Al", "Al", "Al", "Al", "Al", "Al", "Al", "Al", "Al", "Al", "Al", "Pt", "Pt", "Pt", "Pt", "Pt", "Pt", "Pt", "Pt", "Pt", "Pt", "Pt", "Pt", "Pt", "Pt", "Pt", "Pt"], "fractional_positions": [[0.5, 0.5, 0.0], [0.25, 0.75, 0.5], [0.04709, 0.18975, 0.03484], [0.76226, 0.29709, 0.35734], [0.93975, 0.40492, 0.64266], [0.15492, 0.01226, 0.96516], [0.70291, 0.06025, 0.46516], [0.98774, 0.95291, 0.14266], [0.81025, 0.84508, 0.85734], [0.59508, 0.23774, 0.53484], [0.3025, 0.13729, 0.33762], [0.71488, 0.5525, 0.66521], [0.88729, 0.04967, 0.33479], [0.79967, 0.96488, 0.66238], [0.4475, 0.11271, 0.16238], [0.03512, 0.6975, 0.83479], [0.86271, 0.20033, 0.16521], [0.95033, 0.28512, 0.83762], [0.25749, 0.26498, 0.56954], [0.43795, 0.50749, 0.49252], [0.01498, 0.94543, 0.50748], [0.69543, 0.68795, 0.43046], [0.49251, 0.98502, 0.93046], [0.31205, 0.74251, 0.00748], [0.73502, 0.30457, 0.99252], [0.05457, 0.56205, 0.06954], [0.26307, 0.49053, 0.79082], [0.22225, 0.51307, 0.27255], [0.24053, 0.9497, 0.72745], [0.6997, 0.47225, 0.20918], [0.48693, 0.75947, 0.70918], [0.52775, 0.73693, 0.22745], [0.50947, 0.3003, 0.77255], [0.0503, 0.77775, 0.29082], [0.17991, 0.2004, 0.83276], [0.09715, 0.42991, 0.47951], [0.9504, 0.61764, 0.52049], [0.36764, 0.34715, 0.16724], [0.57009, 0.0496, 0.66724], [0.65285, 0.82009, 0.02049], [0.7996, 0.63236, 0.97951], [0.38236, 0.90285, 0.33276], [0.31044, 0.03321, 0.5343], [0.52613, 0.56044, 0.77723], [0.78321, 0.7489, 0.22277], [0.4989, 0.77613, 0.4657], [0.43956, 0.21679, 0.9657], [0.22387, 0.68956, 0.72277], [0.96679, 0.5011, 0.27723], [0.2511, 0.47387, 0.0343], [0.6066, 0.99342, 0.18869], [0.16791, 0.8566, 0.11319], [0.74342, 0.05473, 0.88681], [0.80473, 0.41791, 0.81131], [0.1434, 0.25658, 0.31131], [0.58209, 0.3934, 0.38681], [0.00658, 0.19527, 0.61319], [0.94527, 0.83209, 0.68869]]}, "structure_after_relaxing": {"cell_angstrom": [[-6.4801, 6.4801, 5.3432], [6.4801, -6.4801, 5.3432], [6.4801, 6.4801, -5.3432]], "symbols": ["Al", "Al", "Al", "Al", "Al", "Al", "Al", "Al", "Al", "Al", "Al", "Al", "Al", "Al", "Al", "Al", "Al", "Al", "Al", "Al", "Al", "Al", "Al", "Al", "Al", "Al", "Al", "Al", "Al", "Al", "Al", "Al", "Al", "Al", "Al", "Al", "Al", "Al", "Al", "Al", "Al", "Al", "Pt", "Pt", "Pt", "Pt", "Pt", "Pt", "Pt", "Pt", "Pt", "Pt", "Pt", "Pt", "Pt", "Pt", "Pt", "Pt"], "fractional_positions": [[0.5, 0.5, 0.0], [0.25, 0.75, 0.5], [0.04583, 0.18915, 0.03686], [0.75896, 0.29583, 0.35668], [0.93915, 0.40228, 0.64332], [0.15228, 0.00896, 0.96314], [0.70417, 0.06085, 0.46314], [0.99104, 0.95417, 0.14332], [0.81085, 0.84772, 0.85668], [0.59772, 0.24104, 0.53686], [0.30422, 0.14068, 0.34052], [0.7137, 0.55422, 0.66354], [0.89068, 0.05016, 0.33646], [0.80016, 0.9637, 0.65948], [0.44578, 0.10932, 0.15948], [0.0363, 0.69578, 0.83646], [0.85932, 0.19984, 0.16354], [0.94984, 0.2863, 0.84052], [0.25578, 0.26576, 0.57135], [0.43443, 0.50578, 0.49001], [0.01576, 0.94441, 0.50999], [0.69441, 0.68443, 0.42865], [0.49422, 0.98424, 0.92865], [0.31557, 0.74422, 0.00999], [0.73424, 0.30559, 0.99001], [0.05559, 0.56557, 0.07135], [0.26112, 0.48862, 0.79119], [0.21993, 0.51112, 0.2725], [0.23862, 0.94743, 0.7275], [0.69743, 0.46993, 0.20881], [0.48888, 0.76138, 0.70881], [0.53007, 0.73888, 0.2275], [0.51138, 0.30257, 0.7725], [0.05257, 0.78007, 0.29119], [0.17883, 0.20253, 0.83942], [0.08942, 0.42883, 0.4763], [0.95253, 0.61311, 0.5237], [0.36311, 0.33942, 0.16058], [0.57117, 0.04747, 0.66058], [0.66058, 0.82117, 0.0237], [0.79747, 0.63689, 0.9763], [0.38689, 0.91058, 0.33942], [0.31193, 0.03575, 0.53801], [0.52392, 0.56193, 0.77618], [0.78575, 0.74774, 0.22382], [0.49774, 0.77392, 0.46199], [0.43807, 0.21425, 0.96199], [0.22608, 0.68807, 0.72382], [0.96425, 0.50226, 0.27618], [0.25226, 0.47608, 0.03801], [0.60919, 0.99291, 0.18704], [0.17215, 0.85919, 0.11628], [0.74291, 0.05587, 0.88372], [0.80587, 0.42215, 0.81296], [0.14081, 0.25709, 0.31296], [0.57785, 0.39081, 0.38372], [0.00709, 0.19413, 0.61628], [0.94413, 0.82785, 0.68704]]}, "hill_moduli_GPa": {"young": 183.9, "bulk": 145.9, "shear": 71.3}, "elastic_constants_in_the_relaxed_structures_axes_GPa": [[254.2, 105.3, 95.4, 0.0, -0.0, -2.3], [105.3, 254.2, 95.4, 0.0, -0.0, 2.3], [95.4, 95.4, 217.7, 0.0, -0.0, -0.0], [0.0, 0.0, 0.0, 74.0, -0.0, 0.0], [-0.0, -0.0, -0.0, -0.0, 74.0, -0.0], [-2.3, 2.3, -0.0, 0.0, -0.0, 66.0]], "elasticity": "Voigt order xx, yy, zz, yz, xz, xy, with engineering shears, from stresses under strains of about 1% with the atoms relaxed. The moduli are Hill's means for random grains.", "unchecked_band_gap_on_the_k_mesh_eV_negative_for_an_overlap": {"r²SCAN": -0.16, "HSE06 (r²SCAN's plus their difference on a coarser mesh)": -0.18}, "run_times": ["r²SCAN relaxation of the cell (58 atoms): 97 s on 16 vCPUs (AMD EPYC).", "r²SCAN relaxation of the cell (58 atoms): 145 s on 60 vCPUs (AMD EPYC).", "r²SCAN relaxation in a strained cell, 6 runs (58 atoms): 326 to 415 s each on 60 vCPUs (AMD EPYC).", "r²SCAN bands in the DFT code (58 atoms): 85 s on 60 vCPUs (AMD EPYC).", "r²SCAN bands in the DFT code (58 atoms): 27 s on 16 vCPUs (AMD EPYC).", "HSE06 bands in the DFT code (58 atoms): 613 s on 60 vCPUs (AMD EPYC)."]}